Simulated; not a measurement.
{"formula": "SrFe5P3", "space_group": "Cmcm", "property": "Bader charges", "method": {"name": "r²SCAN, with Bader's analysis of the density", "program": "our DFT code", "known_error": "In our tests on over 100 crystals, our DFT code's and VASP's mean charges of an element differed by 0.01 e in the median, and by about 0.3 e at most, in perchlorates, where our DFT code's match a calculation with all the electrons."}, "notes": ["A Bader charge is not an oxidation state: in a salt it's usually smaller, and in an alloy it also counts how the atoms share the space.", "Our own script averages the atoms' charges, and gives any maximum of the density on a bond between two like atoms of a non-metal or metalloid to those atoms.", "Electrons between the atoms, as in an electride, count as an atom's unless the density has a maximum there.", "The remaining notes are on the crystal's structure and ground state.", "r²SCAN puts the magnetic metals Cr, Fe and Co too low in energy beside many of their compounds, so one that has been made can seem unstable, most of all where that element is among its competing phases.", "r²SCAN can give a metal moments that are too large, or that the real one lacks, and can choose the wrong order."], "structure": {"cell": {"a": 3.65, "b": 12.013, "c": 11.929}, "sites": [["Sr", "4c", 0, 0.1599, 0.25], ["Fe", "4a", 0, 0, 0], ["Fe", "8f", 0, 0.1886, 0.5643], ["Fe", "8f", 0, 0.4444, 0.1438], ["P", "4c", 0, 0.8771, 0.25], ["P", "8f", 0, 0.3769, 0.5472]], "relaxed_in": "r²SCAN", "starting_structure": "a guess, made by putting other elements into another crystal's structure, and relaxing or resizing it with learned potentials"}, "values": {"mean_charges_e": {"Sr": 1.37, "Fe": 0.4, "P": -1.12}, "mean_basin_volumes_Å3": {"Sr": 17.2, "Fe": 11.6, "P": 18.5}}, "ground_state": {"method": "r²SCAN", "program": "our DFT code", "energy_above_hull_meV_per_atom": 61, "magnetic_order": "antiferromagnetic"}, "run_times": {"this_property": ["Our DFT code, r²SCAN single point with Bader charges (36 atoms, 162 k-points, spin-polarised): 7.1 min on 16 vCPUs (Intel Xeon)."]}}